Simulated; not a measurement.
{"formula": "LaZr9O20", "space_group": "P1", "property": "relaxed structure and formation energy", "method": {"name": "r²SCAN", "program": "dft", "known_error": "On oxides and halides in our tests, it missed measured formation enthalpies by 0.07 eV per atom and volumes by 1% on average. Its competing phases and elements may have used any of our builds. Put on one zero, their energies agreed within 0.13 meV per atom in nine of ten, but about one magnetic run in fifty ended in another state."}, "notes": ["The hull is built from a list of measured and predicted phases of these elements, in the same method. Most of those were relaxed by a learned potential and then loosely by DFT, which in a few left the potential's cell as it was.", "In our tests the cohesive energies of 22 transition metals missed by 0.4 eV per atom on average, and a compound carries its elements' errors in proportion.", "A label such as Zr1 counts that element's sites, in the structure's order.", "The formation energy is relative to double hcp La, ω-Zr (lower in r²SCAN than its usual form) and O₂ molecules.", "Where the moments lie on non-metals, the gap in r²SCAN can be far narrower than a hybrid functional's.", "r²SCAN can choose the wrong magnetic order, or give one to a crystal that really has none."], "caution": "Some of these results are doubtful; see the notes after them.", "structure": {"cell": {"a": 6.369, "b": 7.333, "c": 8.425, "alpha": 75.19, "beta": 77.26, "gamma": 71.09}, "sites": [["La", "1a", -0.0005, -0.0017, 0.0002], ["Zr", "1a", 0.1982, 0.3097, 0.6034], ["Zr", "1a", 0.2042, 0.8151, 0.6034], ["Zr", "1a", 0.3876, 0.1026, 0.2209], ["Zr", "1a", 0.4182, 0.6161, 0.2086], ["Zr", "1a", 0.5881, 0.9139, 0.8062], ["Zr", "1a", 0.6098, 0.4273, 0.7934], ["Zr", "1a", 0.794, 0.7022, 0.4175], ["Zr", "1a", 0.804, 0.2099, 0.4014], ["Zr", "1a", 0.9769, 0.5021, 0.0102], ["O", "1a", 0.0221, 0.2074, 0.1708], ["O", "1a", 0.133, 0.5645, 0.4226], ["O", "1a", 0.1518, 0.6472, 0.0929], ["O", "1a", 0.1806, 0.1349, 0.4433], ["O", "1a", 0.2421, 0.9838, 0.7498], ["O", "1a", 0.3171, 0.5166, 0.6894], ["O", "1a", 0.3432, 0.3542, 0.0059], ["O", "1a", 0.3996, 0.9186, 0.052], ["O", "1a", 0.4083, 0.7928, 0.3716], ["O", "1a", 0.5124, 0.3152, 0.283], ["O", "1a", 0.5332, 0.1593, 0.6024], ["O", "1a", 0.5982, 0.7265, 0.6439], ["O", "1a", 0.6222, 0.5825, 0.9652], ["O", "1a", 0.6679, 0.1326, 0.8807], ["O", "1a", 0.7227, 0.9593, 0.2451], ["O", "1a", 0.7698, 0.547, 0.2409], ["O", "1a", 0.8138, 0.3868, 0.5571], ["O", "1a", 0.9165, 0.9131, 0.5008], ["O", "1a", 0.9274, 0.7721, 0.8309], ["O", "1a", 0.9814, 0.3438, 0.8278]], "relaxed_in": "r²SCAN", "before_relaxation": {"source": "a calculated one from the Alexandria database", "space_group": "P1", "cell": {"a": 6.427, "b": 7.426, "c": 8.531, "alpha": 74.77, "beta": 77.16, "gamma": 70.84}, "sites": [["La", "1a", 0, 0, 0], ["Zr", "1a", 0.1969, 0.31, 0.6047], ["Zr", "1a", 0.2029, 0.8174, 0.6035], ["Zr", "1a", 0.3875, 0.1036, 0.2187], ["Zr", "1a", 0.4167, 0.6151, 0.2099], ["Zr", "1a", 0.5865, 0.9121, 0.8089], ["Zr", "1a", 0.6072, 0.4298, 0.7958], ["Zr", "1a", 0.7924, 0.7032, 0.4167], ["Zr", "1a", 0.8055, 0.213, 0.4023], ["Zr", "1a", 0.9792, 0.5012, 0.0112], ["O", "1a", 0.0225, 0.2062, 0.1695], ["O", "1a", 0.1334, 0.5609, 0.4193], ["O", "1a", 0.1504, 0.6507, 0.0908], ["O", "1a", 0.1808, 0.1354, 0.443], ["O", "1a", 0.2392, 0.986, 0.7503], ["O", "1a", 0.3169, 0.5169, 0.6873], ["O", "1a", 0.3458, 0.3526, 0.0053], ["O", "1a", 0.3966, 0.9181, 0.0518], ["O", "1a", 0.4083, 0.7908, 0.3718], ["O", "1a", 0.5166, 0.3124, 0.2814], ["O", "1a", 0.5346, 0.158, 0.6024], ["O", "1a", 0.5963, 0.7281, 0.6441], ["O", "1a", 0.6224, 0.5851, 0.9653], ["O", "1a", 0.6679, 0.132, 0.8803], ["O", "1a", 0.7232, 0.9542, 0.2375], ["O", "1a", 0.7712, 0.5434, 0.2421], ["O", "1a", 0.8134, 0.3868, 0.5593], ["O", "1a", 0.9193, 0.9123, 0.4938], ["O", "1a", 0.9279, 0.7738, 0.828], ["O", "1a", 0.9799, 0.344, 0.8291]]}}, "values": {"formation_energy_eV_per_atom": -3.611, "energy_above_hull_meV_per_atom": 80, "cohesive_energy_eV_per_atom": 7.34, "band_gap_eV": 1.09, "density_g_per_cm3": 5.97, "volume_Å3_per_atom": 11.86, "magnetic_order": "ferromagnetic", "kind_of_order_is_decided_in_this_method": false, "net_moment_μB_per_formula_unit": 1.0, "dimensions_of_bonding": 3, "is_polar": true, "nearest_neighbours_Å": {"Zr–O": 2.03, "La–O": 2.33}, "neighbours": {"La": "8 O at 2.33 to 2.64 Å", "Zr1, Zr2, Zr3, Zr5 and Zr7": "7 O at 2.04 to 2.46 Å [more O from 2.86 Å]", "Zr4, Zr6 and Zr9": "7 O at 2.03 to 2.31 Å [more O from 3.04 Å]", "Zr8": "8 O at 2.07 to 2.75 Å", "O1, O5 and O8": "3 Zr at 2.05 to 2.35 Å and 1 La at 2.33 to 2.53 Å", "O2 and O11": "3 Zr at 2.06 to 2.31 Å", "O3 and O14": "2 Zr at 2.03 to 2.10 Å (133 to 146° apart) and 1 La at 2.35 to 2.42 Å", "O4, O9, O12, O13 and O17": "4 Zr at 2.05 to 2.46 Å", "O6, O10 and O18": "3 Zr at 2.04 to 2.25 Å", "O7": "3 Zr (1 at 2.22, 1 at 2.23 and 1 at 2.27 Å)", "O15": "3 Zr (1 at 2.05, 1 at 2.08 and 1 at 2.75 Å, the nearest two 118° apart) and 1 La at 2.42 Å", "O16": "4 Zr (3 at 2.13 to 2.19 and 1 at 2.46 Å)", "O19 and O20": "3 Zr at 2.10 to 2.33 Å and 1 La at 2.56 to 2.64 Å"}, "shortest_distances_of_other_pairs_Å": {"Zr–Zr": 3.47, "La–Zr": 3.57}, "lowest_mixture_of_other_formulas": [{"formula": "ZrO2", "space_group": "P2_1/c", "share_of_atoms": 0.8, "formation_energy_eV_per_atom": -3.742, "structure_is_from": "the Materials Project"}, {"formula": "La2Zr2O7", "space_group": "Fd-3m", "share_of_atoms": 0.183, "formation_energy_eV_per_atom": -3.801, "structure_is_from": "the Materials Project"}, {"formula": "O2", "space_group": "C2/m", "share_of_atoms": 0.017, "formation_energy_eV_per_atom": -0.028, "structure_is_from": "the Materials Project"}], "energy_above_that_mixture_meV_per_atom": 80}, "notes_on_the_results": {"notes": ["DFT reaches this structure both by itself and after a learned potential has taken the relaxation's first steps. No distortion of lower symmetry was looked for, except any that an order of spins or orbitals brings, so the crystal may be unstable against one.", "Another state ties with parallel spins, which are shown by convention.", "The lowest orders that were compared lie within 1 meV per magnetic atom of each other, so in this method the crystal would order only below about 10 K, if at all, unless other pairs of spins couple more strongly.", "Through its 8 O, La shares edges with 10 Zr, and corners with 2 Zr. Through its 7 to 8 O, each Zr shares edges with 0 to 2 La and 5 to 8 Zr, and corners with 0 to 1 La and 3 to 6 Zr.", "Learned potentials relaxed some other structures of this formula and put them higher, and DFT didn't calculate them, so one may still be lower.", "The magnetic order is undecided, since the lowest states are too close to rank with confidence.", "The gap depends on the order: in r²SCAN and on the same k-points, another state, with opposed spins and no net moment, has a gap that is 0.07 eV wider.", "Whether the band gap is direct is left open, since the calculated cell is nearly 5 copies of a smaller one, whose bands it folds together."]}, "run_times": {"relaxation_and_ground_state": ["The learned potential PET-MAD, first guess at the structure, which DFT may not use (30 atoms): 16 s on 4 vCPUs (AMD EPYC).", "r²SCAN single point, 18 runs (spin-polarised): from 11 s (30 atoms, 18 k-points, light settings) to 2.5 min (60 atoms, 60 k-points) on 16 vCPUs (AMD EPYC), summing to 9.1 min.", "r²SCAN single point (30 atoms, 18 k-points, light settings): 18 s on 4 vCPUs (AMD EPYC).", "r²SCAN relaxation, 2 runs (30 atoms, spin-polarised): 49 s (36 k-points, 7 steps) and 6.2 min (120 k-points, 16 steps) on 16 vCPUs (AMD EPYC).", "r²SCAN single point with band energies, 3 runs (30 atoms, 120 k-points, spin-polarised): from 80 s (bands at 30 k-points) to 2.1 min (bands at 132 k-points) on 16 vCPUs (AMD EPYC), summing to 4.9 min.", "Together these used 5.6 vCPU-hours."]}}